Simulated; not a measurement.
{"material": "Pm-3m BaMoO₃(110) on Cmcm Hf₃AlN(001)", "family": "joints between two conductors", "design": {"substrate": "Hf3AlN", "film": "BaMoO3", "fit": 1}, "method": "One abrupt interface between two stoichiometric slabs in vacuum, at 0 K, with the film strained to the substrate. Indices are on the axes of each space group's standard setting. Each crystal was relaxed beforehand in r²SCAN+rVV10 in VASP. The learned potential PET-MAD ranked its faces and endings, and with D3 chose the arrangement, and but for magnetic metals and some other magnets set the film's thinning and inner displacements and each slab's far face, which DFT holds as they are. r²SCAN+rVV10 in our DFT code (PAW, 480 eV, dipole correction) relaxed up to 6 Å on each side of the interface, and the same atoms of each slab alone, for up to three pairs of endings. The values are those of the pair with the highest work of separation less the cost of its two cuts, which is the potential's less what the bare slabs gain in DFT.", "check_against_measurements": {"summary": "The works were compared with published values for 30 pairs. The 6 pairs of solid elements, whose values rest on estimated surface energies, were 0.27 J/m² off (root mean square), but the 24 of a metal on a carbide, nitride or boride, mostly measured as liquid drops and then raised by 28% (the median by which the solid metals' calculated surface energies exceed their liquids' measured surface tensions), were 1.3 J/m² too high on average, and their differences hardly beat predicting none (1.15 against 1.26 J/m²). The work functions of 41 faces, nearly all of elements, were 0.31 eV off, and 0.11 eV too low on average. Works between other compounds, and the distance, are unchecked. About a fifth of the library was added after this comparison: most of its magnets, ordered alloys and semimetals, every crystal of over 24 atoms, and those with Pr, Nd or a noble gas.", "properties": {"work of separation": {"bar": "missed, with an error in a change of 1.18 J/m², against a bar of 0.45 and 1.44 for predicting no change", "least_change_taken_as_resolved": "1.45 J/m²"}, "contact potential": {"bar": "missed, with an error in a change of 0.41 eV, against a bar of 0.30 and 0.82 for predicting no change", "least_change_taken_as_resolved": "0.45 eV"}}}, "warnings": ["Nothing tests how far the two crystals would react in time, or whether this interface could be grown. Other faces, endings or oxygen contents can give very different values."], "substrate": {"formula": "Hf3AlN", "space_group": "Cmcm", "lattice_lengths_A": [3.295, 11.325, 8.834], "face": "(001)", "cells_in_the_ending": 1, "outer_planes_before_relaxing": "Hf, N at 0.4 Å, Hf at 0.7 Å, HfAl at 2.6 Å", "on_the_relaxed_bare_face": "each element's outermost atom lies at a depth of 0.0 Å for Hf, 0.2 Å for N and 2.5 Å for Al", "bare_work_function_eV": 3.69}, "film": {"formula": "BaMoO3", "space_group": "Pm-3m", "lattice_lengths_A": [4.03, 4.03, 4.03], "face": "(110)", "cells_in_the_ending": 1, "outer_planes_before_relaxing": "O, BaMoO at 1.4 Å, O₂ at 2.8 Å (the cut goes through a plane of O₂, and leaves it partly filled, with O)", "on_the_relaxed_bare_face": "each element's outermost atom lies at a depth of 0.0 Å for O, 1.1 Å for Ba and 1.3 Å for Mo", "note": "The lattice lengths are the unstrained crystal's, and the bare levels the strained film's.", "bare_work_function_eV": 3.4}, "fit": "4 cells of BaMoO₃(110) on 5 of Hf₃AlN(001), with [1-1-2] along [510], in 93.3 Å² and 175 atoms; the film is strained by +2.2% and −0.6% in the plane and −0.4% along its normal", "values": {"work_of_separation_J_per_m2": 2.91, "shortest_distance_across_A": 2.08, "contact_potential_eV": -0.29}, "standard_errors": {}, "definitions": {"work_of_separation_J_per_m2": "The energy to part the interface into two relaxed slabs, with the film still strained.", "shortest_distance_across_A": "The shortest distance between an atom of the substrate and one of the film.", "contact_potential_eV": "The film's work function less the substrate's, on the bare faces that join."}, "search": ["the learned potential PET-MAD, with D3's dispersion, relaxed 32 placings of 2 pairs of endings, and has a work of separation of 2.97 J/m² for this one", "Hf₃AlN ends, before relaxing and in one cell of its face, in Hf, N at 0.4 Å, Hf at 0.7 Å, HfAl at 2.6 Å", "BaMoO₃ ends, before relaxing and in one cell of its face, in O, BaMoO at 1.4 Å, O₂ at 2.8 Å (the cut goes through a plane of O₂, and leaves it partly filled, with O)"], "other_endings": ["in the same DFT with Hf₃AlN ending in HfAl, Hf at 1.8 Å, N at 2.2 Å, Hf at 2.6 Å, which ranks 0.43 J/m² behind: contact potential −0.59 eV and work of separation 2.49 J/m², with a bare work function of 3.99 eV for Hf₃AlN and O–Hf nearest across (its joined cell's furthest atom, of O, moved 0.48 Å)"], "bonding": "shortest distance across 2.08 Å (O–Hf, the film's atom first); contacts within 1.17 times their covalent radii and 0.7 Å of both atoms' shortest: O–Hf 18.2 per nm² at 2.08–2.39 Å, Mo–Hf 4.3 per nm² at 2.61–2.74 Å, Ba–N 3.2 per nm² at 3.04–3.28 Å, Ba–Hf 1.1 per nm² at 3.42 Å", "structure": {"cell_A": [[-8.237, -5.663, 0.0], [8.237, -5.663, 0.0], [0.0, 0.0, 40.32]], "symbols": "Hf Al Hf N Hf Hf Al Hf N Hf Hf Al Hf N Hf Hf Al Hf N Hf Hf Al Hf N Hf Hf Al Hf N Hf Hf Al Hf N Hf Hf Al Hf N Hf Hf Al Hf N Hf Hf Al Hf N Hf Hf Al Hf N Hf Hf Al Hf N Hf Hf Al Hf N Hf Hf Al Hf N Hf Hf Al Hf N Hf O Ba Mo O O O Ba Mo O O O Ba Mo O O O Ba Mo O O O Ba Mo O O O Ba Mo O O O Ba Mo O O O Ba Mo O O O Ba Mo O O O Ba Mo O O O Ba Mo O O O Ba Mo O O O Ba Mo O O O Ba Mo O O O Ba Mo O O O Ba Mo O O O Ba Mo O O O Ba Mo O O O Ba Mo O O O Ba Mo O O", "substrate_atoms": 75, "positions_from_the_learned_potential_A": [[4.94, -6.16, 7.12], [-1.65, -2.88, 6.88], [-3.3, -4.2, 8.85], [-4.94, -5.68, 9.25], [-1.65, -1.47, 9.59], [-1.65, -5.19, 11.42], [-3.29, -2.88, 11.43], [-1.65, -1.46, 13.26], [-4.94, -5.66, 13.63], [-3.3, -4.22, 14.01], [4.95, -6.12, 15.79], [-1.65, -2.77, 15.82], [-3.3, -4.37, 17.44], [-4.93, -5.72, 18.24], [-1.81, -1.45, 18.37], [-0.0, -0.5, 7.12], [1.65, -2.88, 6.88], [-0.0, -4.2, 8.85], [-1.65, -5.68, 9.25], [1.65, -1.47, 9.59], [1.65, -5.19, 11.42], [0.0, -2.88, 11.43], [1.65, -1.46, 13.26], [-1.65, -5.66, 13.63], [-0.01, -4.21, 13.99], [0.01, -0.48, 15.81], [1.58, -2.81, 15.85], [-0.1, -4.25, 17.62], [-1.65, -5.72, 18.23], [1.47, -1.5, 18.49], [1.65, -6.16, 7.12], [3.3, -8.54, 6.88], [1.65, -9.87, 8.85], [-0.0, -0.01, 9.25], [3.29, -7.13, 9.59], [-4.94, -5.19, 11.42], [1.65, -8.54, 11.43], [3.29, -7.12, 13.26], [0.0, 0.0, 13.63], [1.66, -9.87, 13.99], [1.64, -6.14, 15.81], [3.3, -8.43, 15.82], [1.75, -9.91, 17.61], [-0.01, -11.3, 18.07], [3.46, -7.11, 18.38], [-4.94, -6.16, 7.12], [-3.29, -8.54, 6.88], [3.29, -4.2, 8.85], [1.65, -5.68, 9.25], [-3.3, -7.13, 9.59], [4.94, -5.19, 11.42], [3.3, -2.88, 11.43], [-3.29, -7.12, 13.26], [1.65, -5.66, 13.63], [3.29, -4.19, 14.01], [-4.96, -6.24, 15.82], [-3.29, -8.47, 15.85], [3.24, -4.19, 17.61], [1.67, -5.64, 18.07], [-3.29, -7.19, 18.49], [-1.65, -6.16, 7.12], [0.0, -8.54, 6.88], [-1.65, -9.87, 8.85], [4.94, -5.68, 9.25], [-0.0, -7.13, 9.59], [0.0, -10.85, 11.42], [-1.65, -8.54, 11.43], [0.0, -7.12, 13.26], [4.94, -5.66, 13.63], [-1.64, -9.85, 14.01], [-1.62, -6.24, 15.82], [0.07, -8.47, 15.85], [-1.59, -9.85, 17.61], [4.94, -5.52, 17.97], [0.18, -7.16, 18.48], [-1.22, -8.41, 33.44], [-3.27, -4.27, 32.19], [-1.21, -7.21, 32.14], [-3.28, -7.05, 32.1], [-1.22, -5.57, 30.78], [-1.21, -8.38, 30.61], [-3.28, -7.01, 29.28], [-1.22, -4.21, 29.3], [-3.27, -4.21, 29.32], [-1.22, -8.45, 27.88], [-1.21, -5.62, 27.88], [-3.27, -4.21, 26.46], [-1.21, -7.04, 26.46], [-3.27, -7.04, 26.45], [-1.2, -5.63, 25.03], [-1.22, -8.45, 25.03], [-3.28, -7.04, 23.62], [-1.23, -4.22, 23.61], [-3.27, -4.22, 23.63], [-1.22, -8.41, 22.17], [-1.25, -5.57, 22.16], [-3.27, -4.16, 20.83], [-1.3, -7.01, 20.74], [-3.28, -7.0, 20.66], [-1.51, -8.55, 19.24], [2.9, -2.75, 33.44], [0.84, -9.93, 32.19], [-5.33, -7.21, 32.14], [0.84, -1.39, 32.1], [-5.33, -5.57, 30.78], [2.91, -2.71, 30.61], [0.84, -1.35, 29.28], [-5.33, -4.21, 29.3], [0.85, -9.87, 29.32], [2.9, -2.79, 27.88], [-5.33, -5.62, 27.88], [0.85, -9.87, 26.46], [-5.33, -7.04, 26.46], [0.85, -1.38, 26.45], [-5.34, -5.63, 25.03], [2.91, -2.78, 25.03], [0.87, -1.37, 23.67], [-5.31, -4.22, 23.61], [0.85, -9.86, 23.62], [2.92, -2.75, 22.17], [-5.3, -5.57, 22.16], [0.73, -9.87, 20.97], [-5.26, -7.01, 20.73], [0.94, -1.21, 20.76], [3.17, -2.89, 19.25], [2.9, -8.41, 33.44], [0.84, -4.27, 32.19], [2.91, -7.21, 32.14], [0.84, -7.05, 32.1], [2.9, -5.57, 30.78], [2.91, -8.38, 30.61], [0.84, -7.01, 29.28], [2.9, -4.21, 29.3], [0.85, -4.21, 29.32], [2.9, -8.45, 27.88], [2.91, -5.62, 27.88], [0.85, -4.21, 26.46], [2.9, -7.04, 26.46], [0.85, -7.04, 26.45], [2.91, -5.62, 25.03], [2.91, -8.45, 25.02], [0.81, -7.04, 23.68], [2.93, -4.2, 23.62], [0.85, -4.19, 23.62], [3.02, -8.52, 22.15], [2.96, -5.65, 22.19], [0.96, -4.19, 20.97], [2.63, -7.1, 20.84], [0.73, -6.86, 20.77], [1.88, -8.47, 19.15], [-1.22, -2.75, 33.44], [4.96, -4.27, 32.19], [-1.21, -1.55, 32.14], [4.96, -7.05, 32.1], [7.02, -5.57, 30.78], [-1.21, -2.71, 30.61], [4.96, -7.01, 29.28], [-1.22, -9.87, 29.3], [4.96, -4.21, 29.32], [-1.22, -2.79, 27.88], [7.03, -5.62, 27.88], [4.96, -4.21, 26.46], [-1.21, -1.38, 26.46], [4.96, -7.04, 26.45], [7.02, -5.62, 25.03], [-1.21, -2.79, 25.02], [4.96, -7.06, 23.66], [-1.24, -9.87, 23.62], [4.96, -4.2, 23.61], [-1.31, -2.85, 22.15], [6.96, -5.64, 22.18], [4.95, -4.42, 20.81], [-0.97, -1.43, 20.83], [4.97, -7.26, 20.11], [-0.24, -2.81, 19.16]], "relaxed_positions_A": [[4.94, -6.16, 7.12], [-1.65, -2.88, 6.88], [-3.3, -4.2, 8.85], [-4.94, -5.68, 9.25], [-1.65, -1.47, 9.59], [-1.65, -5.19, 11.42], [-3.29, -2.88, 11.43], [-1.65, -1.46, 13.26], [-4.94, -5.66, 13.63], [-3.29, -4.19, 14.02], [4.94, -6.12, 15.8], [-1.66, -2.76, 15.83], [-3.29, -4.38, 17.42], [-4.92, -5.72, 18.19], [-1.77, -1.41, 18.4], [-0.0, -0.5, 7.12], [1.65, -2.88, 6.88], [-0.0, -4.2, 8.85], [-1.65, -5.68, 9.25], [1.65, -1.47, 9.59], [1.65, -5.19, 11.42], [0.0, -2.88, 11.43], [1.65, -1.46, 13.26], [-1.65, -5.66, 13.63], [-0.01, -4.21, 14.01], [0.01, -0.48, 15.82], [1.58, -2.8, 15.85], [-0.12, -4.23, 17.64], [-1.66, -5.72, 18.19], [1.51, -1.47, 18.49], [1.65, -6.16, 7.12], [3.3, -8.54, 6.88], [1.65, -9.87, 8.85], [-0.0, -0.01, 9.25], [3.29, -7.13, 9.59], [-4.94, -5.19, 11.42], [1.65, -8.54, 11.43], [3.29, -7.12, 13.26], [0.0, 0.0, 13.63], [1.66, -9.87, 14.01], [1.64, -6.14, 15.82], [3.31, -8.42, 15.83], [1.78, -9.9, 17.64], [-0.0, -11.26, 18.07], [3.43, -7.07, 18.41], [-4.94, -6.16, 7.12], [-3.29, -8.54, 6.88], [3.29, -4.2, 8.85], [1.65, -5.68, 9.25], [-3.3, -7.13, 9.59], [4.94, -5.19, 11.42], [3.3, -2.88, 11.43], [-3.29, -7.12, 13.26], [1.65, -5.66, 13.63], [3.29, -4.19, 14.03], [-4.95, -6.24, 15.83], [-3.29, -8.46, 15.84], [3.24, -4.16, 17.64], [1.66, -5.6, 18.06], [-3.29, -7.18, 18.5], [-1.65, -6.16, 7.12], [0.0, -8.54, 6.88], [-1.65, -9.87, 8.85], [4.94, -5.68, 9.25], [-0.0, -7.13, 9.59], [0.0, -10.85, 11.42], [-1.65, -8.54, 11.43], [0.0, -7.12, 13.26], [4.94, -5.66, 13.63], [-1.64, -9.85, 14.03], [-1.64, -6.24, 15.83], [0.07, -8.46, 15.85], [-1.59, -9.82, 17.64], [4.95, -5.51, 17.96], [0.15, -7.13, 18.49], [-1.23, -8.45, 33.47], [-3.29, -4.3, 32.23], [-1.22, -7.25, 32.17], [-3.29, -7.09, 32.13], [-1.23, -5.61, 30.81], [-1.22, -8.41, 30.64], [-3.29, -7.05, 29.31], [-1.23, -4.25, 29.33], [-3.28, -4.25, 29.35], [-1.23, -8.49, 27.91], [-1.22, -5.66, 27.91], [-3.28, -4.24, 26.49], [-1.22, -7.08, 26.49], [-3.28, -7.08, 26.49], [-1.22, -5.68, 25.07], [-1.23, -8.5, 25.06], [-3.28, -7.11, 23.65], [-1.25, -4.27, 23.65], [-3.28, -4.29, 23.68], [-1.25, -8.47, 22.22], [-1.27, -5.61, 22.19], [-3.28, -4.17, 20.83], [-1.33, -7.04, 20.79], [-3.29, -7.0, 20.71], [-1.51, -8.56, 19.29], [2.89, -2.78, 33.47], [0.83, -9.97, 32.23], [-5.34, -7.25, 32.17], [0.83, -1.43, 32.13], [-5.35, -5.61, 30.81], [2.9, -2.75, 30.64], [0.83, -1.39, 29.31], [-5.35, -4.25, 29.33], [0.84, -9.91, 29.35], [2.89, -2.83, 27.91], [-5.34, -5.66, 27.91], [0.83, -9.91, 26.49], [-5.34, -7.08, 26.49], [0.84, -1.41, 26.49], [-5.35, -5.68, 25.07], [2.9, -2.84, 25.06], [0.87, -1.43, 23.71], [-5.31, -4.27, 23.65], [0.85, -9.91, 23.64], [2.92, -2.81, 22.22], [-5.3, -5.61, 22.19], [0.69, -9.9, 20.97], [-5.24, -7.04, 20.79], [0.98, -1.24, 20.79], [3.16, -2.89, 19.29], [2.89, -8.45, 33.47], [0.83, -4.3, 32.23], [2.9, -7.25, 32.17], [0.83, -7.09, 32.13], [2.89, -5.61, 30.81], [2.9, -8.41, 30.64], [0.83, -7.05, 29.31], [2.89, -4.25, 29.33], [0.84, -4.25, 29.35], [2.89, -8.49, 27.91], [2.9, -5.66, 27.91], [0.83, -4.24, 26.49], [2.89, -7.08, 26.49], [0.84, -7.08, 26.49], [2.9, -5.67, 25.08], [2.9, -8.5, 25.06], [0.8, -7.09, 23.71], [2.91, -4.28, 23.65], [0.82, -4.25, 23.64], [3.05, -8.55, 22.17], [2.93, -5.7, 22.23], [0.98, -4.24, 20.97], [2.56, -7.14, 20.87], [0.68, -6.9, 20.79], [1.87, -8.48, 19.18], [-1.23, -2.78, 33.47], [4.95, -4.3, 32.23], [-1.22, -1.59, 32.17], [4.95, -7.09, 32.13], [7.01, -5.61, 30.81], [-1.22, -2.75, 30.64], [4.95, -7.05, 29.31], [-1.23, -9.91, 29.33], [4.95, -4.25, 29.35], [-1.23, -2.83, 27.91], [7.01, -5.66, 27.91], [4.95, -4.24, 26.49], [-1.22, -1.41, 26.49], [4.95, -7.08, 26.49], [7.01, -5.68, 25.08], [-1.23, -2.83, 25.06], [4.95, -7.1, 23.69], [-1.25, -9.94, 23.65], [4.95, -4.27, 23.64], [-1.37, -2.89, 22.18], [6.98, -5.7, 22.23], [4.95, -4.49, 20.83], [-0.91, -1.47, 20.86], [4.97, -7.34, 20.05], [-0.22, -2.82, 19.18]], "largest_force_eV_per_A": 0.036}, "run_times": ["structure search with the learned potential PET-MAD and D3 (175 atoms): 526 s on 16 vCPUs (AMD EPYC).", "r²SCAN+rVV10 relaxation of a slab in our DFT code, 5 runs (75 to 175 atoms): 62 to 749 s each on 16 vCPUs (AMD EPYC, Intel Xeon).", "r²SCAN+rVV10 single point of a slab in our DFT code, 2 runs (175 atoms): 332 to 696 s each on 60 vCPUs (Intel Xeon).", "r²SCAN+rVV10 single point of a slab in our DFT code, 3 runs (75 to 100 atoms): 58 to 116 s each on 16 vCPUs (AMD EPYC, Intel Xeon)."]}